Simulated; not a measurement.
{"formula": "TiFeAs", "space_group": "P-62m", "property": "relaxed structure and formation energy", "method": {"name": "r²SCAN", "program": "dft", "known_error": "On magnetic metals in our tests, it missed measured formation enthalpies by 0.08 eV per atom and volumes by 2% on average. Its competing phases and elements may have used one too. Put on one zero, their energies agreed within 0.13 meV per atom in nine of ten, but about one magnetic run in fifty ended in another state."}, "notes": ["A learned potential took the relaxation's first steps, and DFT finished it. No distortion of lower symmetry was looked for, except any that an order of spins or orbitals brings, so the crystal may be unstable against one.", "The hull is built from a list of measured and predicted phases of these elements, in the same method. Most of those were relaxed by a learned potential and then loosely by DFT, which in a few left the potential's cell as it was.", "In our tests the cohesive energies of 22 transition metals missed by 0.4 eV per atom on average, and a compound carries its elements' errors in proportion.", "The states at the Fermi level are averaged over about 0.1 eV.", "A label such as As1 counts that element's sites, in the structure's order.", "r²SCAN puts the magnetic metals Cr, Fe and Co too low in energy beside many of their compounds, so one that has been made can seem unstable, most of all where that element is among its competing phases. In our tests, the formation energies of CoSb, Co₂P, Zr₂Co, HfCo₂, FeGe, FeSi and Cr₃Si lay about 0.1 to 0.2 eV per atom above measured ones, but those of Pt's alloys with Cr or Fe (CrPt₃, FePt, FePt₃ and Fe₃Pt) lay about as far below.", "r²SCAN can give a metal moments that are too large, or that the real one lacks, and can choose the wrong order."], "caution": "Some of these results are doubtful; see the notes after them.", "structure": {"cell": {"a": 6.434, "c": 3.492}, "sites": [["Ti", "3f", 0.4066, 0, 0], ["Fe", "3g", 0.7438, 0, 0.5], ["As", "1a", 0, 0, 0], ["As", "2d", "1/3", "2/3", 0.5]], "relaxed_in": "r²SCAN", "before_relaxation": {"source": "a calculated one from the Materials Project", "space_group": "P-62m", "cell": {"a": 6.44, "c": 3.459}, "sites": [["Ti", "3f", 0.4067, 0, 0], ["Fe", "3g", 0.7432, 0, 0.5], ["As", "1a", 0, 0, 0], ["As", "2d", "1/3", "2/3", 0.5]]}}, "values": {"formation_energy_eV_per_atom": -0.678, "energy_above_hull_meV_per_atom": 28, "cohesive_energy_eV_per_atom": 4.75, "band_gap_eV": 0.0, "states_at_fermi_level_per_eV_per_atom": 0.48, "unenhanced_sommerfeld_coefficient_mJ_per_K2_per_mol_of_atoms": 1.13, "density_g_per_cm3": 7.11, "volume_Å3_per_atom": 13.91, "magnetic_order": "antiferromagnetic", "kind_of_order_is_decided_in_this_method": true, "net_moment_μB_per_formula_unit": 0.0, "dimensions_of_bonding": 3, "is_polar": false, "nearest_neighbours_Å": {"Fe–As": 2.4, "Ti–As": 2.62}, "neighbours": {"Ti": "5 As at 2.62 Å, 6 Fe (2 at 2.78 and 4 at 2.88 Å) and 4 Ti at 3.38 Å", "Fe": "4 As (2 at 2.40 and 2 at 2.43 Å), 6 Ti (2 at 2.78 and 4 at 2.88 Å) and 2 Fe at 2.86 Å [FeAs₄ tetrahedron, angles 93 to 116°]", "As1": "6 Fe at 2.40 Å and 3 Ti at 2.62 Å [AsFe₆Ti₃ tricapped trigonal prism]", "As2": "3 Fe at 2.43 Å and 6 Ti at 2.62 Å [AsFe₃Ti₆ tricapped trigonal prism]"}, "lowest_mixture_of_other_formulas": [{"formula": "TiAs", "space_group": "P6_3/mmc", "share_of_atoms": 0.667, "formation_energy_eV_per_atom": -1.06, "structure_is_from": "the Materials Project"}, {"formula": "Fe", "share_of_atoms": 0.333}], "energy_above_that_mixture_meV_per_atom": 28}, "notes_on_the_results": {"notes": ["Through its 5 As, Ti shares edges with 6 Ti and 6 Fe, and corners with 10 Ti (Ti–As–Ti 120 to 136°) and 6 Fe. Through its 4 As, Fe shares edges with 6 Ti and 2 Fe, and corners with 6 Ti and 10 Fe (Fe–As–Fe 93 to 140°).", "The formation energy is relative to ω-Ti (lower in r²SCAN than its usual form), ferromagnetic bcc Fe and black As (not its usual form).", "Another structure of this formula, one built by analogy with a form of TiNiAs, in space group Pnma, lies 10 meV per atom above the crystal.", "The relaxed crystal is itself among the listed phases, one from the Materials Project, and the Materials Project or the COD lists a sample in its space group.", "A non-collinear magnetic order, of which none was calculated, is likely to be lower.", "In its magnetic order, a distortion shifts atoms by up to 0.02 Å, which is averaged out in the structure that is given."]}, "run_times": {"relaxation_and_ground_state": ["r²SCAN single point, 7 runs (9 atoms): from 9 s (112 k-points, spin-polarised) to 69 s (896 k-points, spin-polarised) on 4 vCPUs, summing to 3.8 min.", "r²SCAN single point, 12 runs (18 atoms, spin-polarised): from 9 s (198 k-points, light settings) to 52 s (360 k-points) on 16 vCPUs, summing to 4.9 min.", "r²SCAN relaxation, 3 runs (spin-polarised): from 11 s (9 atoms, 396 k-points, 6 steps) to 98 s (18 atoms, 144 k-points, 7 steps) on 16 vCPUs (AMD EPYC), summing to 2.5 min.", "r²SCAN single point, 2 runs (9 atoms, spin-polarised, light settings): 67 s (396 k-points) and 78 s (432 k-points) on 4 vCPUs (Intel Xeon).", "r²SCAN single point with band energies (18 atoms, 360 k-points, bands at 183 k-points, spin-polarised): 76 s on 16 vCPUs (AMD EPYC).", "Together these used 2.7 vCPU-hours."]}}